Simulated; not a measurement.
{"formula": "CaB2C2", "space_group": "I4/mcm", "property": "point defect", "of": {"defect": "Gd on Ca's site"}, "method": {"name": "r²SCAN supercell at one k-point, searched from several starting structures in PBEsol, corrected for its size, and set against HSE06's band edges, with the 4f electrons of Gd held in the core, as many as Gd³⁺ has, but put in the valence for a final correction to the energy", "program": "VASP 6.6.1, with our DFT code for the band edges and the permittivity, and pydefect 0.10.1 for the correction", "known_error": "This sort of defect wasn't checked systematically, but donors' levels deeper than 0.1 eV were 0.4 eV from measured ones on average, and anion vacancies' 0.6 eV; any level at which the 4f shell of Gd gains or loses an electron is missing, and so is any charge that needs one; formation energies were 0.5 eV off for Schottky and Frenkel pairs, nearly all in halides, and a like calculation of neutral oxygen vacancies was 0.8 eV off. The correction for Gd's 4f electrons hasn't been checked against measurement."}, "notes": ["Charges from +1 to −1 were calculated, in a supercell of 80 atoms whose images lie 10.6 Å apart. There, at one mean-value k-point, away from Γ, VASP relaxed eight defect structures with PBEsol, and then, with r²SCAN, the best at each charge that the defect held. A relaxation stops, often at its first step in the second functional, once it is predicted to gain under 4 meV more in the first or 8 meV in the second, and that gain is counted. One that runs out of steps may have up to 50 meV left. The size correction (after Kumagai and Oba) uses a static permittivity of 16 to 20 by axis.", "Only the nearest neighbours are listed, so longer bonds may be left out."], "caution": "Some of these results are doubtful; see the notes after them.", "structure": {"cell": {"a": 5.346, "c": 7.391}, "sites": [["Ca", "4a", 0, 0, 0.25], ["B", "8h", 0.1385, 0.6385, 0], ["C", "8h", 0.3404, 0.8404, 0]], "relaxed_in": "r²SCAN", "starting_structure": "a calculated one from the Materials Project"}, "values": {"host_band_gap_eV": 1.0, "stable_charges": [1, 0], "further_charges_may_be_stable": true, "transition_levels": [{"charges": "+1/0", "above_valence_band_eV": 0.97, "below_conduction_band_eV": 0.03, "kind": "shallow donor"}], "formation_energy_with_fermi_level_at_valence_band_top_eV": {"+1": -1.1, "0": -0.13}, "formation_energy_with_fermi_level_in_mid_gap_eV": -0.6, "growth_for_these_energies": {"favours_the_defect": "most", "chemical_potentials_from_elements_at_0_K_eV": {"Gd": -1.73, "Ca": -1.31}, "in_equilibrium_with": ["solid GdB₂C₂ from the Materials Project"]}}, "ground_state": {"method": "r²SCAN", "program": "our DFT code", "energy_above_hull_meV_per_atom": 0, "magnetic_order": "none"}, "notes_on_the_results": {"notes": ["Its formation energy is below zero at every Fermi level, so either the crystal takes up this defect in bulk, or a competing phase that would limit it isn't listed.", "Aligned by the mean electrostatic potential, HSE06's valence-band top lies 0.26 eV below r²SCAN's, and its conduction-band bottom 0.05 eV above r²SCAN's, whose gap is 0.68 eV with the supercell's settings. Unless it is said below, a deep level stays put while those edges move, so its depth changes by that edge's shift.", "The level (+1/0) is shallow: no deeper state of its electron was found by a search that began in PBEsol, and a hydrogen-like model with a calculated band mass of 0.64 free-electron masses binds it by roughly 0.025 eV.", "At a charge of +1, it has 8 C at 2.69 Å and 8 B at 2.77 Å, where Ca had 8 C at 2.73 Å and 8 B at 2.77 Å.", "The 4f electrons of Gd are held in the core, so any band edge, level or trapping that they would bring is left out. But the competing phases have those electrons in the valence. So VASP repeated the finished supercell that way at a charge of +1, with the atoms held and seven more unpaired electrons, and likewise the ferromagnetic metal. That moved the formation energy by +0.21 eV at +1, which the energies here include. The change at +1 is taken to hold at a charge of 0 too, where Gd's own state is much the same. At a charge of −1 the extra electrons spread widely from each of the search's usual starting structures that settled in PBEsol, whose conduction band lies too low. So four distorted starting structures were relaxed again at a k-point where that band lies 0.34 eV higher. None gave a settled structure with those electrons localised in the gap. A DX centre isn't ruled out.", "The remaining notes are on the crystal's structure and ground state.", "At its size, the gap in r²SCAN is typically 20 to 40% too narrow, by our tests, and can be under half the real one."]}, "run_times": {"this_property": ["Our DFT code, r²SCAN single point (10 atoms, 5×5×5 k-mesh): 6 s on 4 vCPUs (AMD EPYC).", "Our DFT code, HSE06 single point with band energies (10 atoms, 5×5×5 k-mesh, bands at 6 k-points): 40 s on 16 vCPUs (AMD EPYC).", "Our DFT code, r²SCAN single point with band energies (10 atoms, 6×6×6 k-mesh, bands at 4 k-points): 8 s on 4 vCPUs (AMD EPYC).", "Our DFT code, r²SCAN DFPT Γ-point phonons, permittivity and Born charges with their ground state (10 atoms, 192 k-points, 9×9×9 k-mesh for the density and further k-points of its own for the field's response): 22 s on 16 vCPUs (AMD EPYC).", "pydefect, finite-size charge corrections, 8 runs: 2 to 3 s each on 4 vCPUs (AMD EPYC), summing to 19 s.", "Its runs, timed or not, include those on the perfect crystal, and any on an element, but not those behind its hull of competing phases."]}}